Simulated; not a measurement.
{"formula": "CdInSbSe", "space_group": "R3m", "property": "band gap under pressure", "method": {"name": "r²SCAN+rVV10, from cells of slightly less and more volume with the shape and atoms relaxed, at 0 K", "program": "dft", "known_error": "In our tests of r²SCAN on nine mostly stiff crystals without moments, the gap's dE/d ln V was on average 1.0 eV from the measured one and its dE/dP 7 meV per GPa, though a soft crystal's error per GPa can be many times that."}, "notes": ["The remaining notes are on the crystal's structure and ground state.", "With spin–orbit coupling a gap in r²SCAN+rVV10 is usually too narrow, so it needn't be nearer the real one than the gap without."], "caution": "Some of these results are doubtful; see the notes after them.", "structure": {"cell": {"a": 4.493, "c": 21.742}, "sites": [["Cd", "3a", 0, 0, 0], ["In", "3a", 0, 0, 0.506], ["Sb", "3a", 0, 0, 0.1282], ["Se", "3a", 0, 0, 0.6278]], "relaxed_in": "r²SCAN+rVV10", "starting_structure": "a guess, made by putting other elements into a structure that a learned potential had relaxed, and scaling its cell"}, "values": {"gap_slope_with_pressure_meV_per_GPa": 36.8, "gap_slope_with_log_volume_eV": -1.77, "least_direct_gap_slope_with_log_volume_eV": -1.77, "hydrostatic_bulk_modulus_GPa": 48.1}, "ground_state": {"method": "r²SCAN+rVV10", "program": "dft", "energy_above_hull_meV_per_atom": 35, "band_gap_eV": 0.11, "band_gap_with_spin_orbit_eV": 0.0, "magnetic_order": "none"}, "notes_on_the_results": {"notes": ["With 1% less and more volume (steps of 0.01 in ln V), and the shape and atoms relaxed, the pressure changes by +0.49 and −0.47 GPa, which is a bulk modulus of 48.1 GPa. Each 1% of volume changes a by 0.33% and c by 0.34%.", "The r²SCAN+rVV10 gap changes by +18 meV when squeezed and by −17 meV when stretched, so dE/d ln V is −1.77 eV and dE/dP is 36.8 meV per GPa.", "The gap stays direct, so the least direct gap has nearly the same slope.", "Spin–orbit coupling closes the gap in r²SCAN+rVV10, so these values, which leave it out, may be far off.", "The remaining notes are on the crystal's structure and ground state.", "In r²SCAN+rVV10, a gap as narrow as this crystal's is often half the real one, or less."]}, "run_times": {"this_property": ["r²SCAN+rVV10 relaxation in a fixed cell, 5 runs (4 atoms, 338 k-points): from 11 s (1 step) to 25 s (4 steps) on 4 vCPUs (AMD EPYC), summing to 87 s.", "r²SCAN+rVV10 single point with band energies, 3 runs (4 atoms): from 13 s (196 k-points, bands at 98 k-points) to 17 s (338 k-points, bands at 180 k-points) on 4 vCPUs (AMD EPYC), summing to 44 s.", "Together these used 8.7 vCPU-minutes."]}}